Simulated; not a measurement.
{"formula": "IrCuZn4", "space_group": "Cmcm", "property": "orbital make-up of the electronic states", "method": {"name": "r²SCAN, with Löwdin's projections of the states", "program": "our DFT code", "known_error": "In our tests on 61 crystals, our DFT code and VASP agreed within 0.05 eV on a centre and 1 point on a share nine times in ten, but another choice of orbitals often changes a share by 10 to 60% of itself, and typically moves a centre by 0.1 eV, or by 0.3 for an early metal's d and 0.7 for a metal's p."}, "notes": ["Our DFT code projects the states on free atoms' orbitals, made orthogonal by Löwdin's method, and our own script averages over energy, so counts and shares are approximate.", "A shell's centre is the mean energy of the middle 80% of its filled states, over all its element's atoms, and its marks are the means around their 10% and 90% points. Its count includes its share of the bonds, so a formally empty shell has one too.", "In our tests against measurement (in arXiv:1505.05245 and arXiv:2007.11150), r²SCAN put the d states of Zn and Cd 1.6 to 3.2 eV too high.", "Energies are from the Fermi level, and states are counted down to −12 eV, or −17 for Zn 3d. A shell may have gaps between its marks, so its centre is a mean and needn't be a level. Weight in a distant band can pull a mark far out, and the centre too.", "Densities of states are of both spins, and are converged to about 5%, except beside narrow peaks and in dips. Those at the Fermi level are averaged over about 0.1 eV, so beside a steep edge they take in its tail.", "These states are calculated without spin–orbit coupling, which would split Ir 5d."], "caution": "Some of these results are doubtful; see the notes after them.", "structure": {"cell": {"a": 4.125, "b": 9.4, "c": 8.202}, "sites": [["Ir", "4c", 0, 0.1684, 0.25], ["Cu", "4c", 0, 0.8483, 0.25], ["Zn", "4a", 0, 0, 0], ["Zn", "4c", 0, 0.4853, 0.25], ["Zn", "8f", 0, 0.3255, 0.5224]], "relaxed_in": "r²SCAN", "starting_structure": "a calculated one from the Alexandria database"}, "values": {"filled_shells": {"Ir 5d": {"electrons_per_atom": 8.6, "centre_eV": -2.78, "lower_mark_eV": -5.6, "upper_mark_eV": -1.1}, "Cu 3d": {"electrons_per_atom": 9.8, "centre_eV": -3.37, "lower_mark_eV": -4.5, "upper_mark_eV": -2.1}, "Zn 3d": {"electrons_per_atom": 10.0, "centre_eV": -7.83, "lower_mark_eV": -8.4, "upper_mark_eV": -7.1}}, "states_at_the_fermi_level_per_eV_per_atom": 0.22, "mean_states_per_eV_per_atom_in_ranges_from_the_fermi_level": {"−1.5 to 0 eV": 0.38, "−0.3 to 0 eV": 0.21, "0 to 0.3 eV": 0.24, "0 to 1.5 eV": 0.25}, "shares_at_the_fermi_level_percent": {"Ir 5d": 30, "Cu 3d": 5, "Zn 3d": 2, "the rest": 64}, "states_at_the_fermi_level_per_eV_per_atom_of_its_element": {"Ir 5d": 0.39, "Cu 3d": 0.062, "Zn 3d": 0.007}}, "ground_state": {"method": "r²SCAN", "program": "our DFT code", "energy_above_hull_meV_per_atom": 45, "magnetic_order": "none"}, "notes_on_the_results": {"notes": ["Within 1.5 eV of the Fermi level the density of states, per eV and atom and averaged over about 0.1 eV, is highest (0.82) at −1.45 eV. Within 1.5 eV of the Fermi level it is lowest (0.20) at +0.70 eV.", "The rest of the states lies in shells that aren't named, such as most elements' outer s, or in no orbital, as between the atoms. At the Fermi level it is so large that the named shells are a poor description. Most metals' empty p shells aren't projected on, so their neighbours' counts and shares take in part of that weight.", "The remaining notes are on the crystal's structure and ground state.", "The crystal's relaxation moved far from the starting structure."]}, "run_times": {"this_property": ["Our DFT code, r²SCAN single point with density of states (12 atoms, 500 k-points, 2,312-point k-mesh for the density of states): 31 s on 16 vCPUs (AMD EPYC)."]}}